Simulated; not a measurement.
{"formula": "SiAs2", "space_group": "Pa-3", "property": "surface energy and work function", "of": {"face": "(2 0 1)", "termination": "As, with As at 0.62 Å beneath it as cut"}, "method": {"name": "r²SCAN on a slab", "program": "dft", "known_error": "In our r²SCAN tests, work functions were 0.2 eV too low on average and up to 0.7 (37 faces of 16 crystals), and five elements' mean surface energies within 21% of measurement; compounds' are untested."}, "notes": ["The surface stress is rough: in our test on one face of a metal, it went from 0.8 to 1.9 N/m with the mesh and the thickness.", "The cut isn't flat, but goes round some atoms.", "The cut breaks 14.6 Si–As (2.53 Å) bonds per nm², for the two new faces together.", "The slab is bare and stoichiometric. A learned potential (PET-OMat) chose its cut and starting positions, from which r²SCAN relaxed it. A reconstruction may have been missed, and no other thickness was tried.", "The remaining notes are on the crystal's structure and ground state.", "A real form can lie above another if it is made at high pressure or temperature. DFT can also misrank two forms, as r²SCAN puts rutile above anatase, and hcp Co above bcc."], "caution": "The crystal's structure or ground state is in some doubt; see the notes after the results.", "structure": {"cell": {"a": 6.055}, "sites": [["Si", "4a", 0, 0, 0], ["As", "8c", 0.3853, 0.3853, 0.3853]], "relaxed_in": "r²SCAN", "starting_structure": "a calculated one from the Materials Project", "slab": {"atoms": 48, "thickness_A": 10.8, "surface_cell": {"a": 6.05, "b": 13.54, "gamma": 90.0}}}, "values": {"surface_energy_J_per_m2": 0.58, "work_function_eV": 4.41, "tensile_surface_stress_averaged_over_directions_N_per_m": 0.6, "outer_atoms_move_out_from_slab_middle_A": {"As": -0.22}}, "ground_state": {"method": "r²SCAN", "program": "dft", "energy_above_hull_meV_per_atom": 146, "magnetic_order": "none"}, "notes_on_the_results": {"notes": ["Relaxing forms new As–As bonds of 2.58 Å.", "Another cut of this face gives 0.62 J/m².", "The remaining notes are on the crystal's structure and ground state.", "The crystal lies 146 meV per atom above another structure of this formula, one from the Materials Project in space group Pbam, whose strongest bonds, judged by their lengths, form layers."]}, "run_times": {"this_property": ["The learned potential PET-OMat, first guess at the structure, which DFT may not use (12 atoms): 12 s on 4 vCPUs (Intel Xeon).", "The learned potential PET-OMat, screening and relaxations of candidate slabs, 3 runs (at most 112 atoms): from 72 s (1 face) to 2.3 min (8 faces) on 16 vCPUs (AMD EPYC), summing to 5.3 min.", "r²SCAN relaxation in a fixed cell, 4 runs (cell with vacuum): from 36 s (24 atoms, 36 k-points, 5 steps) to 82 s (48 atoms, 18 k-points, 6 steps) on 16 vCPUs (AMD EPYC), summing to 4.6 min.", "r²SCAN single point, 5 runs: from 26 s (12 atoms, 1,008 k-points) to 79 s (48 atoms, 36 k-points, cell with vacuum) on 16 vCPUs (AMD EPYC), summing to 4.2 min.", "r²SCAN single point, 2 runs (12 atoms): 31 s (891 k-points) and 48 s (864 k-points) on 4 vCPUs (AMD EPYC).", "Together these used 3.9 vCPU-hours.", "These runs were for 4 cuts of its faces together."]}}